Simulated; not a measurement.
{"formula": "CaCuP2O7", "space_group": "P2_1/c", "property": "relaxed structure and ground state", "method": {"name": "r²SCAN+D3", "program": "dft", "in_general": "The crystal is relaxed with density functional theory in a plane-wave PAW code, using r²SCAN+D3, with spin. That is r²SCAN, a meta-GGA functional, with the D3(BJ) correction for dispersion forces. DFT starts from a learned potential's guess (PET-MAD or PET-OMat) where that lies near the starting structure, and from the starting structure too where the guess goes far. A few collinear magnetic orders are tried wherever a moment survives, and the relaxation keeps the starting symmetry unless such an order lowers it. All this is at 0 K, for perfectly ordered crystals, without zero-point energy, spin–orbit coupling or a Hubbard U. D3 adds an attraction between pairs of atoms, whose strength goes by their elements and their numbers of neighbours. It is used with Becke–Johnson damping and without its three-body term. D4 has one, but its pair terms differ too, since they depend on charges and have other fitted numbers. In the binding between layers, chains or molecules, that difference outweighed the triples in about half of 38 crystals that we compared. For some elements the pairs' strength can change abruptly with the number of neighbours, which put steps of up to 75 meV per atom in the energies of their measured crystals as we scaled the cells. Such steps turned up with Cr, Mn, Fe, Co, Ni, Ge, Mo, Tc, Ru, Pd, In, Sn, W, Re, Tl and Pb, though seldom with some of them."}, "structure": {"cell": {"a": 5.205, "b": 8.001, "c": 13.184, "beta": 112.02}, "sites": [["Ca", "4e", 0.0106, 0.1773, 0.2228], ["Cu", "4e", 0.3156, 0.6397, 0.6111], ["P", "4e", 0.3267, 0.2004, 0.014], ["P", "4e", 0.4073, 0.0279, 0.6625], ["O", "4e", 0.1164, 0.181, 0.8999], ["O", "4e", 0.1725, 0.0431, 0.7028], ["O", "4e", 0.2516, 0.1026, 0.0995], ["O", "4e", 0.3066, 0.1055, 0.5425], ["O", "4e", 0.3333, 0.6246, 0.767], ["O", "4e", 0.3707, 0.6651, 0.4708], ["O", "4e", 0.4977, 0.6497, 0.1539]], "relaxed_in": "r²SCAN+D3", "starting_structure": "a measured one from the Crystallography Open Database", "before_relaxation": {"space_group": "P2_1/c", "cell": {"a": 5.21, "b": 8.057, "c": 13.285, "beta": 111.73}, "sites": [["Ca", "4e", 0.0114, 0.1772, 0.2236], ["Cu", "4e", 0.3122, 0.6406, 0.6102], ["P", "4e", 0.3276, 0.202, 0.016], ["P", "4e", 0.4125, 0.028, 0.6648], ["O", "4e", 0.1157, 0.1867, 0.9033], ["O", "4e", 0.1818, 0.045, 0.7071], ["O", "4e", 0.2519, 0.1021, 0.0995], ["O", "4e", 0.3106, 0.1067, 0.5465], ["O", "4e", 0.3269, 0.6207, 0.7653], ["O", "4e", 0.3735, 0.6662, 0.4715], ["O", "4e", 0.4934, 0.6492, 0.1542]]}}, "values": {"volume_Å3_per_atom": 11.57, "density_g_per_cm3": 3.62, "formation_energy_eV_per_atom": -2.444, "band_gap_eV": 1.57, "least_direct_gap_eV": 1.57, "magnetic_order": "antiferromagnetic", "net_spin_moment_μB_per_formula_unit": 0.0, "largest_atomic_spin_moment_μB": 0.72}, "measured": ["Measured at an unlisted temperature: a = 5.210 Å, b = 8.057 Å, c = 13.285 Å and β = 111.73° (Riou and Goreaud, Acta Crystallographica C, 1990; COD 1001428). The relaxed volume is 1.7% smaller. In the measured cell, the relaxed fractional coordinates put every atom within 0.07 Å of its measured place."], "notes_on_the_results": {"notes": ["Relaxed CaCuP₂O₇: space group P2_1/c, 44 atoms in the primitive cell, 11.57 Å³ per atom, 3.62 g/cm³", "Neighbours: Ca has 8 O at 2.38 to 2.87 Å [1 more O at 3.23 Å]. Cu has 5 O at 1.91 to 2.22 Å [distorted CuO₅ square pyramid]. P1 and P2 have 4 O at 1.50 to 1.61 Å. O1 and O6 have 1 P at 1.50 to 1.54 Å, 1 Cu at 1.99 to 2.22 Å and 1 Ca at 2.46 to 2.58 Å. O2 has 1 P at 1.51 Å and 2 Ca at 2.38 and 2.44 Å. O3 and O7 have 1 P at 1.51 to 1.54 Å, 1 Cu at 1.91 to 1.96 Å (P–O–Cu 118 to 136°) and 1 Ca at 2.47 Å. O4 has 2 P at 1.59 and 1.61 Å (126° apart). O5 has 1 P at 1.53 Å, 1 Cu at 2.03 Å (P–O–Cu 110°) and 2 Ca at 2.43 and 2.87 Å. The shortest Ca–Cu distance is 3.55 Å.", "Formation energy: −2.444 eV per atom, from fcc Ca (space group Fm-3m), fcc Cu (space group Fm-3m), black P (space group Cmce; measured enthalpies usually start from red P or else from white P, which lies higher) and O₂ molecules.", "Magnetism: antiferromagnetic, with no net moment. Spins are parallel out to 5.20 Å, and opposed in all of the Cu–Cu pairs at 5.27 Å and in none at 6.74 Å. The spins form (001) layers 2.7 to 3.4 Å apart, two up and two down. The moments within atomic spheres, whose radii are about 0.4 of each atom's shortest bond and so grow with it, are Cu ±0.72, O3 ±0.05, O5 ±0.04, O6 ±0.06, O7 ±0.05 μB.", "This is the lowest state found from 14 collinear starts. On the structure relaxed from parallel spins, rougher runs with fewer k-points give the states these energies in meV per Cu, by the share of Cu–Cu pairs that are opposed: this order (none at 4.14 Å, none at 4.64 Å and all at 5.27 Å), −0.8; all at 4.14 Å, none at 4.64 Å and all at 5.27 Å, −0.8; none at 4.14 Å, none at 4.64 Å and half at 5.27 Å, −0.4; all at 4.14 Å, none at 4.64 Å and half at 5.27 Å, −0.4; parallel, 0. With the full k-points, and relaxed only where that promised a gain, this state lies 0.8 meV per Cu below parallel spins. Relaxing this order promised next to no gain, so its structure is the one to which the parallel start relaxed. The list leaves out further states, from −0.2 up.", "Band gap (r²SCAN+D3): 1.57 eV, direct, at the zone-boundary point k = (0.5, 0.5, −0.5). The valence bands are as high at the zone-boundary point k = (0.5, 0.5, 0), to within 0.01 eV. The conduction bands are as low at the zone-boundary point k = (0.5, 0, −0.5), to within 0.01 eV. Here k is in the reciprocal axes of the conventional cell."]}, "run_times": {"this_calculation": ["The learned potential PET-MAD, first guess at the structure, which DFT may not use (44 atoms): 16 s on 4 vCPUs (Intel Xeon).", "r²SCAN+D3 single point, 20 runs (spin-polarised): from 7 s (44 atoms, 12 k-points, light settings) to 82 s (44 atoms, 105 k-points) on 16 vCPUs, summing to 7.2 min.", "r²SCAN+D3 single point (44 atoms, 12 k-points, light settings): 18 s on 4 vCPUs (Intel Xeon).", "r²SCAN+D3 relaxation (44 atoms, 24 k-points, spin-polarised, 7 steps): 32 s on 16 vCPUs (Intel Xeon).", "r²SCAN+D3 single point with band energies, 2 runs (44 atoms, 105 k-points, spin-polarised): 82 s (bands at 79 k-points) and 2.0 min (bands at 52 k-points) on 16 vCPUs.", "s-dftd3, D3 dispersion energies at several volumes (44 atoms): 1 s on 4 vCPUs (AMD EPYC).", "Together these used 3.0 vCPU-hours."]}}